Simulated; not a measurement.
{"formula": "Sn2P", "space_group": "Cmcm", "property": "optical response and colour of a metal", "method": {"name": "r²SCAN", "program": "dft", "known_error": "In our tests on 21 metals, its reflectance near 633 nm missed the measured one by 4 percentage points in the median, but by 19 to 28 in copper, TiN and AuAl₂, and in an earlier test by 38 in VN."}, "notes": ["The spectrum is that of independent particles, without local fields or spin–orbit coupling. The free electrons' damping isn't calculated, but taken as 0.1 eV. The transitions between bands are smeared by 0.1 eV, and their lifetimes, which would smooth peaks and dips, are left out.", "A reflectance is a flat surface's at normal incidence, and the colour is that of its mirror reflection in daylight. They and ε are means over polarisations. The film is free-standing and has that mean ε, and the sunlight is AM1.5G. The sphere is far smaller than the wavelength, and a value for a range is a mean over photon energy.", "The lowest plasmon is taken as the first energy at which ε₁ rises through zero with an ε₂ under 2, or under 5 if that zero is sharp. The strongest peak of energy loss can lie far higher. Over 8 eV ε₁ often grazes zero, so the plasmon can be many eV wide, and another zero could have counted. Its energy hasn't been tested against measurement.", "The remaining notes are on the crystal's structure and ground state.", "r²SCAN puts grey tin, the reference for Sn, about 0.1 eV per atom too far below white tin, the metal (against the real difference in Mehl et al., arXiv:2010.07168). So a metal's formation energy can be about 0.1 eV too high for each Sn atom, as our fit to measured intermetallics also finds, with a wide scatter. That changes its energy above the hull only where elemental Sn is a competing phase."], "values": {"unscreened_plasma_energy_of_free_electrons_eV": 6.32, "least_unscreened_plasma_energy_over_polarisations_eV": 5.36, "polarisation_of_plasmon_and_onset": "along b", "lowest_plasmon_eV": 15.41, "interband_onset_eV": null, "reflectance_percent": {"450 nm": 76, "550 nm": 75, "633 nm": 75, "650 nm": 75}, "permittivity_at_633_nm": {"ε1": -24, "ε2": 37}, "interband_ε2": {"0.5 eV": 61, "0.75 eV": 61, "1 eV": 68, "1.25 eV": 67, "1.5 eV": 47, "2 eV": 34, "3 eV": 13, "5 eV": 4.6}, "plasmonic_quality_−ε1/ε2_at_633_nm": 0.67, "colour_CIELAB": {"L*": 89, "a*": 0, "b*": -1, "C*": 1}, "sunlight_absorbed_by_an_opaque_piece_percent": 24, "daylight_through_a_10_nm_film_percent": 11, "width_of_hyperbolic_range_eV": 0.0, "absorption_of_a_small_sphere_in_water_um2_per_um3": {"400 to 700 nm": 7.7, "700 to 1350 nm": 2.3}, "mean_interband_ε2_from_800_to_2500_nm": 61}, "structure": {"cell": {"a": 3.857, "b": 12.878, "c": 5.853}, "sites": [["Sn", "4c", 0, 0.0247, 0.25], ["Sn", "4c", 0, 0.3239, 0.25], ["P", "4c", 0, 0.6745, 0.25]], "relaxed_in": "r²SCAN", "starting_structure": "a calculated one from the Alexandria database"}, "ground_state": {"method": "r²SCAN", "program": "dft", "energy_above_hull_meV_per_atom": 105, "magnetic_order": "none"}, "notes_on_the_results": {"notes": ["The free electrons' plasma energy is 6.32 eV (6.6 along a, 6.9 along b and 5.4 along c). The plasmon is given for light polarised along b, where the crystal conducts best. With the transitions between bands, the lowest plasmon lies at 15.41 eV, where that polarisation's ε₁ rises through zero and ε₂, with the free electrons' part, is 0.17.", "Up to 8 eV, the mean ε₂ of the transitions between bands has a local peak of 80 at 1.1 eV. For light polarised along b, the ε₂ of the transitions between bands is already over 1 at 0.3 eV, the lowest energy that is looked at, so no onset is given. A clear window, in which it stays under 1 just above the plasmon, is looked for only where the plasmon lies under 5 eV.", "At 633 nm, depending on the polarisation, it reflects 70% along a, 76% along b and 79% along c, a contrast of 9 points.", "The absorption of a small sphere of it in water has no strong, clear peak between 0.5 and 5 eV, but rises to 116 μm² per μm³ by 5 eV. The sphere's plasmon needs ε₁ near −3.5 and a small ε₂.", "From 0.78 eV to 1.23 eV, ε₁ is negative for one polarisation and positive for another. But to count as hyperbolic it has to be larger in size than ε₂ in both, and no such range is 0.05 eV wide. Within that stretch it comes nearest at 1.12 eV, where ε is −34 + 70i along a, −42 + 89i along b and 44 + 89i along c."]}, "run_times": {"this_property": ["r²SCAN single point with independent-particle optics (6 atoms, 480 k-points, 240-point k-mesh for the optics, 77 bands, k·p interpolation between the k-points): 48 s on 4 vCPUs (AMD EPYC)."]}}